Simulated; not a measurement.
{"formula": "Sr3Ca5", "space_group": "Cmmm", "property": "magnetic moments under pressure", "method": {"name": "r²SCAN, from cells of slightly less and more volume with the shape and atoms relaxed, at 0 K", "program": "dft", "known_error": "In our tests of r²SCAN on three strongly magnetic metals, the net moment's fall with pressure was within 12% of the measured one in two of them, but three times too small in YFe₂, and in 29 crystals whose d ln m/d ln V was 1 or more, another meta-GGA found no magnetic order in half, and typically differed by a factor of two in the rest."}, "caution": "Some of these results are doubtful; see the notes after them.", "structure": {"cell": {"a": 11.506, "b": 11.603, "c": 5.742}, "sites": [["Sr", "2a", 0, 0, 0], ["Sr", "4j", 0, 0.2542, 0.5], ["Ca", "2b", 0.5, 0, 0], ["Ca", "4e", 0.25, 0.25, 0], ["Ca", "4h", 0.2545, 0, 0.5]], "relaxed_in": "r²SCAN", "starting_structure": "a calculated one from the Alexandria database"}, "values": {"log_moment_slope_with_log_volume": null, "hydrostatic_bulk_modulus_GPa": 15.1}, "ground_state": {"method": "r²SCAN", "program": "dft", "energy_above_hull_meV_per_atom": 25, "magnetic_order": "ferromagnetic", "kind_of_order_is_decided_in_this_method": false}, "notes_on_the_results": {"notes": ["With 2% less and more volume (steps of 0.02 in ln V), and the shape and atoms relaxed, in the same magnetic order, the pressure changes by +0.31 and −0.29 GPa, which is a bulk modulus of 15.1 GPa. Each 1% of volume changes a by 0.31%, b by 0.33% and c by 0.35%.", "The integral of the spin density's size, which is 0.09 μB per atom, changes by +2.25% when squeezed and by −5.29% when stretched. Those make no single slope, as where the spin state changes. The squeezed side alone gives a d ln m/d ln V of −1.13 and the stretched side −2.65, and neither counts as a result.", "Its elastic constants didn't settle whether the structure is mechanically stable, and these results are for it with its symmetry kept.", "The remaining notes are on the crystal's structure and ground state.", "The magnetic order is undecided, since the lowest states are too close to rank with confidence. DFT often gives a metal weak moments that the real one lacks, so this one's may not be real."]}, "run_times": {"this_property": ["r²SCAN relaxation in a fixed cell, 6 runs (8 atoms, 216 k-points, spin-polarised): from 17 s (1 step) to 29 s (2 steps) on 16 vCPUs (AMD EPYC), summing to 2.4 min."]}}